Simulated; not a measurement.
{"formula": "Sn2BrCl3", "space_group": "C2/m", "property": "effective masses", "method": {"name": "r²SCAN+rVV10 without spin–orbit coupling or phonons, as the bare bands' conductivity masses, averaged over each edge's carriers at 300 K", "program": "The DFT code and BoltzTraP2 26.3.1", "known_error": "We have no test on bands as narrow as its holes', whose masses depend strongly on the functional, and whose real carriers often hop as small polarons, while in our tests the electrons' masses of 12 semiconductors were 8% off HSE06's."}, "notes": ["A carrier's mass is the harmonic mean over directions.", "The distance to the next band is the least at one k-point, among the states within 0.1 eV of the edge.", "Spin–orbit coupling on its heavy atoms can change the masses markedly.", "Coordinates of k are in the reciprocal axes of the conventional cell.", "The remaining notes are on the crystal's structure and ground state.", "The gap of a halide in r²SCAN+rVV10 is typically 25 to 35% too narrow, by our tests."], "caution": "Some of these results are doubtful; see the notes after them.", "values": {"electron_mass_mₑ": 0.53, "electron_masses_by_direction_mₑ": {"along b": 0.4, "at 23° from [101]": 0.57, "along [10−1]": 0.72}, "electron_density_of_states_mass_mₑ": 0.54, "effective_density_of_conduction_states_at_300_K_per_cm3": 9.9e+18, "conduction_bottom_at": "zone-boundary point k = (1, 0, 0)", "distance_to_the_next_conduction_band_eV": 0.78, "hole_mass_mₑ": 3.5, "hole_masses_by_direction_mₑ": {"at 13° from [101]": 2.3, "along b": 4.5, "at 10° from [10−1]": 5.2}, "hole_density_of_states_mass_mₑ": 6.3, "effective_density_of_valence_states_at_300_K_per_cm3": 4e+20, "valence_top_at": "near k = (0.17, 0, −0.14)", "distance_to_the_next_valence_band_eV": 0.01}, "structure": {"cell": {"a": 16.905, "b": 4.154, "c": 11.73, "beta": 114.01}, "sites": [["Sn", "4i", 0.1288, 0, 0.406], ["Sn", "4i", 0.3722, 0, 0.092], ["Br", "4i", 0.094, 0, 0.7254], ["Cl", "4i", 0.219, 0, 0.0917], ["Cl", "4i", 0.2813, 0, 0.4067], ["Cl", "4i", 0.4042, 0, 0.7605]], "relaxed_in": "r²SCAN+rVV10", "starting_structure": "a calculated one from the Alexandria database"}, "ground_state": {"method": "r²SCAN+rVV10", "program": "dft", "energy_above_hull_meV_per_atom": 56, "magnetic_order": "none"}, "notes_on_the_results": {"notes": ["HSE06 puts the valence top near k = (1, 0.26, 0), so the holes' masses may differ from these.", "The remaining notes are on the crystal's structure and ground state.", "The crystal's relaxation moved far from the starting structure."]}, "run_times": {"this_property": ["r²SCAN+rVV10 single point with band energies, 6 runs (12 atoms, 36 k-points): from 9 s (bands at 43 k-points) to 24 s (bands at 320 k-points) on 16 vCPUs, summing to 85 s.", "r²SCAN+rVV10 single point with band energies (12 atoms, 36 k-points, bands at 1 k-point): 10 s on 4 vCPUs (Intel Xeon).", "BoltzTraP2, band interpolation and Boltzmann transport (12 atoms, 5 bands, 607 irreducible k-points): 15 s on 4 vCPUs (AMD EPYC).", "Together these used 24 vCPU-minutes."]}}